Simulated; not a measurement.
{"formula": "RhPdAl2", "space_group": "P4/mmm", "property": "electric field gradients and quadrupole couplings", "method": {"name": "r²SCAN", "program": "our DFT code", "known_error": "In our tests on 74 crystals, 83 quadrupole couplings of various elements lay typically 10% from the measured ones, and within 25% four times in five, though small ones can be far off."}, "notes": ["The gradients are for atoms at rest. Vzz is the tensor's principal value of largest size. A coupling is the size of eQVzz/h, for the isotope's tabulated quadrupole moment Q (Stone, IAEA, INDC(NDS)-0833, 2021).", "The gradient at Pd is what is left of large parts that cancel. In our repeats of gradients over 0.3 × 10²¹ V/m² that passed our other checks, our DFT code's and VASP's sizes differed by over a quarter at 3 of 36 sites of Pd and 12 of 55 of Pt."], "caution": "Some of these results are doubtful; see the notes after them.", "structure": {"cell": {"a": 4.316, "c": 2.947}, "sites": [["Rh", "1a", 0, 0, 0], ["Pd", "1c", 0.5, 0.5, 0], ["Al", "2e", 0, 0.5, 0.5]], "relaxed_in": "r²SCAN", "starting_structure": "a calculated one from the Alexandria database"}, "values": {"sites": {"Rh": {"Vzz_1e21_V_per_m2": -1.86, "asymmetry": 0.0}, "Pd": {"Vzz_1e21_V_per_m2": 2.06, "asymmetry": 0.0, "isotope": "105Pd", "quadrupole_coupling_size_MHz": 32.9, "highest_NQR_line_MHz": 9.86}, "Al": {"Vzz_1e21_V_per_m2": -0.92, "asymmetry": 0.64, "Vzz_axis": "at right angles to c", "isotope": "27Al", "quadrupole_coupling_size_MHz": 3.27, "highest_NQR_line_MHz": 0.918}}}, "ground_state": {"method": "r²SCAN", "program": "our DFT code", "energy_above_hull_meV_per_atom": 55, "magnetic_order": "none"}, "notes_on_the_results": {"notes": ["By Löwdin's projections, Al's p orbital along the axis of Vzz holds 0.76 electrons, and the two across it 0.73 each on average. These counts move charge from anions to cations, so they compare only between sites with like neighbours, and to about 0.03 electron. In our tests an imbalance of under 0.2 electron followed the gradient poorly.", "At Rh and Pd, a coarser mesh of k-points may change the gradient by up to a quarter, or by 0.04 × 10²¹ V/m² where it is small."]}, "run_times": {"this_property": ["Our DFT code, r²SCAN single point with electric field gradients (4 atoms, 17,576 k-points): 23 s on 16 vCPUs (Intel Xeon).", "Our DFT code, r²SCAN single point with electric field gradients (4 atoms, 7,056 k-points): 27 s on 4 vCPUs (Intel Xeon).", "Our DFT code, r²SCAN single point (4 atoms, 3,630 k-points): 15 s on 4 vCPUs (Intel Xeon).", "Together these used 8.9 vCPU-minutes."]}}